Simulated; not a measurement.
{"formula": "Zr2TiAl", "space_group": "P4/mmm", "property": "magnetic moments under pressure", "method": {"name": "r²SCAN, from cells of slightly less and more volume with the shape and atoms relaxed, at 0 K", "program": "dft", "known_error": "In our tests of r²SCAN on three strongly magnetic metals, the net moment's fall with pressure was within 12% of the measured one in two of them, but three times too small in YFe₂, and in 29 crystals whose d ln m/d ln V was 1 or more, another meta-GGA found no magnetic order in half, and typically differed by a factor of two in the rest."}, "caution": "The crystal's structure or ground state is in some doubt; see the notes after the results.", "values": {"log_moment_slope_with_log_volume": 7.38, "hydrostatic_bulk_modulus_GPa": 90.8}, "structure": {"cell": {"a": 4.338, "c": 4.183}, "sites": [["Zr", "2e", 0, 0.5, 0.5], ["Ti", "1a", 0, 0, 0], ["Al", "1c", 0.5, 0.5, 0]], "relaxed_in": "r²SCAN", "starting_structure": "a calculated one from the Alexandria database"}, "ground_state": {"method": "r²SCAN", "program": "dft", "energy_above_hull_meV_per_atom": 29, "magnetic_order": "antiferromagnetic"}, "notes_on_the_results": {"notes": ["With 2% less and more volume (steps of 0.02 in ln V), and the shape and atoms relaxed, in the same magnetic order, the pressure changes by +1.87 and −1.76 GPa, which is a bulk modulus of 90.8 GPa. Each 1% of volume changes a by 0.48% and c by 0.03%.", "The integral of the spin density's size, which is 0.40 μB per atom, changes by −16.28% when squeezed and by +13.24% when stretched, so d ln m/d ln V is 7.38.", "The remaining notes are on the crystal's structure and ground state.", "Only some starts reach its moments, and DFT often gives such a metal moments that the real one lacks, so this one's may not be real."]}, "run_times": {"this_property": ["r²SCAN relaxation in a fixed cell, 8 runs (8 atoms, 512 k-points, spin-polarised, 1 step): 17 to 27 s each on 16 vCPUs (Intel Xeon), summing to 2.8 min."]}}